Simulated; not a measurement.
{"formula": "BiMo2S2", "space_group": "P2_1/m", "property": "orbital make-up of the electronic states", "method": {"name": "r²SCAN, with Löwdin's projections of the states", "program": "our DFT code", "known_error": "In our tests on 61 crystals, our DFT code and VASP agreed within 0.05 eV on a centre and 1 point on a share nine times in ten, but another choice of orbitals often changes a share by 10 to 60% of itself, and typically moves a centre by 0.1 eV, or by 0.3 for an early metal's d and 0.7 for a metal's p."}, "notes": ["Our DFT code projects the states on free atoms' orbitals, made orthogonal by Löwdin's method, and our own script averages over energy, so counts and shares are approximate.", "A shell's centre is the mean energy of the middle 80% of its filled states, over all its element's atoms, and its marks are the means around their 10% and 90% points. Its count includes its share of the bonds, so a formally empty shell has one too.", "Energies are from the Fermi level, and states are counted down to −17 eV. A shell may have gaps between its marks, so its centre is a mean and needn't be a level. Weight in a distant band can pull a mark far out, and the centre too.", "Densities of states are of both spins, and are converged to about 5%, except beside narrow peaks and in dips. Those at the Fermi level are averaged over about 0.1 eV, so beside a steep edge they take in its tail.", "The rest of the states lies in shells that aren't named, such as most elements' outer s, or in no orbital, as between the atoms. Most metals' empty p shells aren't projected on, so their neighbours' counts and shares take in part of that weight.", "These states are calculated without spin–orbit coupling, which would split Bi 6p."], "values": {"filled_shells": {"Bi 6s": {"electrons_per_atom": 1.7, "centre_eV": -11.27, "lower_mark_eV": -12.5, "upper_mark_eV": -7.3}, "Bi 6p": {"electrons_per_atom": 3.3, "centre_eV": -2.98, "lower_mark_eV": -6.5, "upper_mark_eV": -1.2}, "Mo 4d": {"electrons_per_atom": 5.3, "centre_eV": -3.19, "lower_mark_eV": -7.5, "upper_mark_eV": -1.0}, "S 3p": {"electrons_per_atom": 4.3, "centre_eV": -4.75, "lower_mark_eV": -6.5, "upper_mark_eV": -2.2}}, "states_at_the_fermi_level_per_eV_per_atom": 0.39, "mean_states_per_eV_per_atom_in_ranges_from_the_fermi_level": {"−1.5 to 0 eV": 0.37, "−0.3 to 0 eV": 0.36, "0 to 0.3 eV": 0.32, "0 to 1.5 eV": 0.55}, "shares_at_the_fermi_level_percent": {"Mo 4d": 80, "S 3p": 8, "Bi 6p": 7, "Bi 6s": 1, "the rest": 4}, "states_at_the_fermi_level_per_eV_per_atom_of_its_element": {"Bi 6s": 0.015, "Bi 6p": 0.15, "Mo 4d": 0.78, "S 3p": 0.076}}, "structure": {"cell": {"a": 6.658, "b": 3.238, "c": 9.88, "beta": 108.23}, "sites": [["Bi", "2e", 0.0153, 0.25, 0.1679], ["Mo", "2e", 0.1011, 0.25, 0.6101], ["Mo", "2e", 0.3461, 0.25, 0.0213], ["S", "2e", 0.4592, 0.25, 0.8173], ["S", "2e", 0.7345, 0.25, 0.4943]], "relaxed_in": "r²SCAN", "starting_structure": "a calculated one from the Alexandria database"}, "ground_state": {"method": "r²SCAN", "program": "our DFT code", "energy_above_hull_meV_per_atom": 73, "magnetic_order": "none"}, "notes_on_the_results": {"notes": ["Within 1.5 eV of the Fermi level the density of states, per eV and atom and averaged over about 0.1 eV, is highest (0.96) at the upper end of that range. Within 1.5 eV of the Fermi level it is lowest (0.18) at −0.50 eV."]}, "run_times": {"this_property": ["Our DFT code, r²SCAN single point with density of states (10 atoms, 264 k-points, 1,540-point k-mesh for the density of states): 25 s on 16 vCPUs (AMD EPYC)."]}}